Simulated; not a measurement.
{"material": "amorphous Ge₁₇Sb₁₃As₉Se₆₁", "family": "selector and phase-change alloys", "design": {"base": "Se", "second": "Ge", "second_percent": 17, "third": "As", "third_percent": 9, "fourth": "Sb", "fourth_percent": 13}, "nominal_atomic_percent": {"As": 9.0, "Ge": 17.0, "Sb": 13.0, "Se": 61.0}, "method": "One cell of this glass, which learned potentials quenched from the melt and DFT then relaxed. One cell's values scatter about the glass's. The melts were cooled under a load, which was chosen to bring six trial glasses near their measured densities. So fast a quench leaves more disorder than a real glass has, and the composition may really crystallise or unmix. VASP then calculated the cells in r²SCAN+rVV10 at one k-point, without spin. A cell counts as relaxed if no force is over 0.15 eV/Å. A learned potential proposes how the ions follow a strain or a field, and directions in which it slides are pinned. That can leave one cell's modulus a fifth too high. The moduli are Voigt's averages, an upper bound. Neighbours are counted within 0.4 Å of the sum of their covalent radii but not across four-membered rings, and their means are over the atoms. The mean bond length averages each kind of bond's median. The formation energy is from the elements' crystals and molecules, whose runs had their own cutoff and k-meshes, with no correction. The electrons' responses are plain r²SCAN's. The spectrum is of independent electrons on a finer mesh, with the empty bands raised by HSE06's shift. Tauc's line is fitted where α is 100,000 to 400,000 per cm. The index is at 1550 nm, from that spectrum alone. The index leaves out the defects' absorption, below the Tauc gap or under 0.25 eV in r²SCAN. A nearly gapless cell's index can be a fifth from the others'.", "check_against_measurements": {"summary": "Against measurements on chalcogenide films and glasses, this method's mean error, and its root-mean-square error in a change, were: density 3% low and 4% (32 cases, and 1 with no value); Young's modulus 14% low and 20% (32 cases); index 7% high and 11% (18 cases); dielectric constant κ 4% high and 24% (8 cases, and 2 with no value); Tauc gap 22% low and 29% (27 cases). Over amorphous materials of all sorts, they were 1% high and 2% for 50 bond lengths, and 1% high and 13% for 53 coordination numbers. Between like materials the Tauc gap did no better than predicting no change. There were too few cases to judge dielectric constant κ. No formation energy or thermal conductivity was compared.", "properties": {"density": {"bar": "met", "least_change_taken_as_resolved": "10%"}, "Young's modulus": {"bar": "missed, with an error in a change of 20%, against a bar of 13% and 44% for predicting no change", "least_change_taken_as_resolved": "22%"}, "refractive index": {"bar": "missed, with an error in a change of 11%, against a bar of 3.5% and 22% for predicting no change", "least_change_taken_as_resolved": "13%"}, "mean bond length": {"bar": "missed, with an error in a change of 2.7% among films, against a bar of 2% and 22% for predicting no change", "least_change_taken_as_resolved": "4%"}, "mean coordination number": {"bar": "missed, with an error in a change of 13% (15% among films), against a bar of 10% and 69% for predicting no change", "least_change_taken_as_resolved": "17%"}}, "failed": {"Tauc gap, between like materials": "an error in a change of 29%, against a bar of 9% and 24% for predicting no change"}}, "atoms_in_the_cell": {"As": 9, "Ge": 17, "Sb": 13, "Se": 61}, "density_g_per_cm3": 4.55, "youngs_modulus_gpa": 17.41, "mean_coordination": 2.58, "mean_bond_length_angstrom": 2.467, "formation_energy_ev_per_atom": -0.165, "bulk_modulus_gpa": 12.322, "shear_modulus_gpa": 6.884, "failures": [], "structure_from_the_learned_potential": {"cubic_cell_side_angstrom": 14.389, "positions_angstrom": {"As": [[10.752, 7.137, 7.906], [7.147, 6.246, 4.683], [12.934, 6.086, 8.449], [7.02, 0.724, 12.55], [1.143, 0.157, 6.434], [9.43, 3.668, 13.127], [5.363, 10.244, 9.196], [0.139, 2.15, 7.588], [7.121, 5.819, 2.199]], "Ge": [[6.037, 13.481, 9.289], [2.765, 1.749, 2.653], [7.679, 13.421, 1.902], [11.255, 13.574, 1.951], [4.437, 8.822, 3.928], [12.22, 7.725, 3.364], [1.094, 9.172, 3.565], [2.153, 8.999, 9.286], [0.306, 10.955, 11.819], [8.533, 11.098, 10.266], [13.4, 2.032, 3.021], [14.245, 11.747, 8.343], [9.44, 12.017, 4.739], [9.705, 12.619, 13.26], [12.558, 5.114, 4.921], [4.984, 8.507, 1.539], [11.077, 10.513, 7.858]], "Sb": [[6.382, 2.459, 2.012], [13.644, 10.197, 0.474], [1.789, 2.641, 9.665], [11.132, 5.741, 0.782], [3.101, 8.904, 13.123], [12.755, 2.097, 11.13], [6.24, 3.735, 7.117], [5.678, 6.052, 13.219], [6.301, 2.249, 10.355], [8.124, 5.991, 10.475], [0.9, 2.318, 14.006], [4.075, 6.037, 9.822], [7.599, 0.508, 6.032]], "Se": [[2.52, 7.635, 4.678], [5.611, 12.009, 7.517], [13.114, 14.086, 3.33], [10.777, 6.699, 4.932], [10.33, 7.319, 10.306], [6.644, 12.276, 11.247], [1.863, 0.332, 1.01], [4.121, 11.162, 4.217], [5.61, 0.067, 1.344], [2.55, 10.801, 10.851], [7.306, 8.043, 1.244], [9.212, 6.032, 13.363], [8.372, 2.943, 5.771], [9.307, 4.706, 2.335], [0.266, 0.615, 12.169], [11.062, 4.705, 7.883], [9.388, 0.696, 1.962], [11.888, 13.096, 14.099], [14.296, 4.127, 10.764], [9.337, 0.34, 12.14], [9.189, 3.571, 10.724], [9.776, 12.411, 8.812], [14.235, 5.802, 6.443], [3.321, 1.214, 6.29], [11.868, 2.853, 4.662], [3.72, 6.701, 0.503], [12.899, 2.569, 0.767], [10.755, 11.477, 2.852], [10.028, 14.118, 5.732], [7.196, 12.312, 3.942], [4.135, 0.493, 4.201], [6.433, 8.507, 5.118], [7.361, 5.938, 7.964], [5.308, 8.253, 11.858], [1.798, 7.066, 10.605], [4.055, 3.498, 1.645], [5.144, 4.99, 5.121], [2.997, 4.364, 8.113], [0.196, 9.376, 8.071], [13.596, 5.848, 2.869], [7.548, 9.189, 9.18], [13.227, 12.184, 10.471], [4.075, 4.413, 11.909], [4.042, 8.733, 7.834], [1.791, 11.418, 3.857], [7.855, 0.618, 8.832], [12.627, 12.167, 6.736], [7.079, 2.955, 13.768], [1.017, 11.889, 13.857], [11.0, 8.275, 1.392], [4.297, 0.517, 9.995], [12.726, 1.066, 8.752], [9.926, 10.537, 12.101], [13.601, 8.974, 12.554], [1.064, 2.862, 3.893], [1.853, 12.984, 8.13], [0.941, 8.401, 1.322], [7.99, 11.775, 0.255], [13.327, 9.483, 4.456], [4.416, 10.474, 0.392], [9.554, 10.045, 5.934]]}}, "structure_relaxed_by_dft": {"cubic_cell_side_angstrom": 14.474, "positions_angstrom": {"As": [[11.142, 7.334, 7.633], [7.285, 6.272, 4.479], [13.193, 6.014, 8.186], [6.994, 0.894, 12.925], [0.932, 0.322, 6.647], [9.076, 4.263, 12.779], [5.476, 10.355, 9.379], [14.344, 2.274, 7.855], [7.223, 5.932, 1.926]], "Ge": [[6.207, 13.681, 9.594], [2.484, 1.601, 2.775], [7.605, 13.341, 2.122], [11.165, 13.523, 2.169], [4.577, 8.87, 3.799], [12.391, 7.729, 2.963], [1.25, 9.08, 3.426], [2.304, 9.049, 9.28], [0.381, 10.93, 11.884], [8.625, 11.205, 10.485], [13.238, 1.987, 3.046], [14.397, 11.828, 8.416], [9.418, 12.104, 5.026], [9.689, 12.646, 13.57], [12.648, 5.191, 4.627], [5.145, 8.594, 1.428], [11.208, 10.626, 8.051]], "Sb": [[6.067, 2.072, 2.248], [13.78, 10.125, 0.506], [1.576, 2.62, 9.908], [10.949, 5.584, 14.467], [3.12, 8.816, 13.186], [12.605, 2.159, 11.345], [6.461, 4.098, 7.227], [5.8, 5.942, 13.227], [6.611, 2.468, 10.659], [8.422, 6.116, 10.116], [0.642, 2.186, 14.199], [4.069, 5.88, 9.829], [7.69, 0.593, 6.465]], "Se": [[2.721, 7.611, 4.578], [5.682, 12.251, 7.797], [12.992, 14.155, 3.529], [10.923, 6.83, 4.619], [10.547, 7.584, 10.003], [6.734, 12.344, 11.483], [1.6, 0.192, 1.109], [4.223, 11.222, 4.025], [5.468, 14.157, 1.447], [2.646, 10.77, 10.925], [7.501, 8.221, 1.227], [9.162, 6.721, 13.049], [8.53, 2.987, 6.102], [9.406, 4.918, 2.003], [0.013, 0.562, 12.298], [11.182, 4.9, 7.566], [9.296, 0.558, 2.174], [11.89, 13.014, 14.431], [14.205, 4.161, 11.026], [9.364, 0.397, 12.713], [9.783, 3.88, 10.471], [9.912, 12.531, 9.084], [14.406, 5.763, 6.11], [3.056, 1.428, 6.332], [11.773, 2.984, 4.634], [3.901, 6.695, 0.488], [12.672, 2.411, 0.791], [10.732, 11.454, 3.182], [10.057, 14.217, 5.962], [7.162, 12.402, 4.262], [3.748, 0.305, 4.372], [6.586, 8.521, 4.978], [7.76, 6.284, 7.571], [5.359, 8.128, 11.881], [1.852, 7.066, 10.527], [3.834, 3.293, 1.806], [5.347, 4.957, 5.018], [2.735, 4.273, 8.25], [0.388, 9.494, 8.008], [13.705, 5.781, 2.566], [7.667, 9.336, 9.31], [13.334, 12.099, 10.534], [4.134, 4.298, 11.928], [4.269, 8.845, 7.911], [1.892, 11.352, 3.64], [8.115, 0.663, 9.203], [12.746, 12.226, 6.824], [7.036, 2.832, 14.381], [1.128, 11.878, 13.862], [11.392, 8.422, 0.984], [4.583, 0.82, 10.163], [12.602, 1.053, 8.981], [9.957, 10.592, 12.352], [13.694, 8.991, 12.626], [0.806, 2.795, 3.944], [1.793, 13.272, 8.319], [1.097, 8.316, 1.181], [8.075, 11.675, 0.52], [13.543, 9.404, 4.231], [4.455, 10.492, 0.226], [9.549, 10.147, 6.244]]}}, "run_times": ["melt and quench on a learned NEP in LAMMPS, and an anneal on PET-MAD-S 1.6, 6 runs (100 atoms): 761 to 852 s each on 4 vCPUs (Intel Xeon).", "r²SCAN+rVV10 relaxation in VASP, 6 runs (100 atoms): 706 to 2,463 s each on 16 vCPUs (AMD EPYC, Intel Xeon).", "r²SCAN response to a field in VASP, 4 runs (100 atoms): 1,384 to 2,588 s each on 16 vCPUs (AMD EPYC, Intel Xeon).", "r²SCAN+rVV10 force constants in VASP, 4 runs (100 atoms): 590 to 664 s each on 16 vCPUs (AMD EPYC, Intel Xeon).", "r²SCAN+rVV10 elastic constants in VASP, 6 runs (100 atoms): 673 to 2,272 s each on 16 vCPUs (AMD EPYC, Intel Xeon).", "HSE06 levels in VASP, 4 runs (100 atoms): 214 to 247 s each on 16 vCPUs (AMD EPYC, Intel Xeon).", "r²SCAN optical spectrum in VASP, 4 runs (100 atoms): 505 to 663 s each on 16 vCPUs (AMD EPYC, Intel Xeon)."]}